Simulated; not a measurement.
{"formula": "Cu5Au", "space_group": "Cmmm", "property": "orbital make-up of the electronic states", "method": {"name": "r²SCAN, with Löwdin's projections of the states", "program": "our DFT code", "known_error": "In our tests on 61 crystals, our DFT code and VASP agreed within 0.05 eV on a centre and 1 point on a share nine times in ten, but another choice of orbitals often changes a share by 10 to 60% of itself, and typically moves a centre by 0.1 eV, or by 0.3 for an early metal's d and 0.7 for a metal's p."}, "notes": ["Our DFT code projects the states on free atoms' orbitals, made orthogonal by Löwdin's method, and our own script averages over energy, so counts and shares are approximate.", "A shell's centre is the mean energy of the middle 80% of its filled states, over all its element's atoms, and its marks are the means around their 10% and 90% points. Its count includes its share of the bonds, so a formally empty shell has one too.", "Energies are from the Fermi level, and states are counted down to −12 eV. A shell may have gaps between its marks, so its centre is a mean and needn't be a level. Weight in a distant band can pull a mark far out, and the centre too.", "Densities of states are of both spins, and are converged to about 5%, except beside narrow peaks and in dips. Those at the Fermi level are averaged over about 0.1 eV, so beside a steep edge they take in its tail.", "These states are calculated without spin–orbit coupling, which would split Au 5d."], "caution": "Some of these results are doubtful; see the notes after them.", "structure": {"cell": {"a": 3.688, "b": 11.039, "c": 3.689}, "sites": [["Cu", "2a", 0, 0, 0], ["Cu", "4i", 0, 0.3276, 0], ["Cu", "4j", 0, 0.1725, 0.5], ["Au", "2c", 0.5, 0, 0.5]], "relaxed_in": "r²SCAN", "starting_structure": "a calculated one from the Alexandria database"}, "values": {"filled_shells": {"Cu 3d": {"electrons_per_atom": 9.8, "centre_eV": -2.87, "lower_mark_eV": -4.5, "upper_mark_eV": -1.8}, "Au 5d": {"electrons_per_atom": 9.7, "centre_eV": -5.28, "lower_mark_eV": -6.5, "upper_mark_eV": -2.4}}, "states_at_the_fermi_level_per_eV_per_atom": 0.3, "mean_states_per_eV_per_atom_in_ranges_from_the_fermi_level": {"−1.5 to 0 eV": 0.32, "−0.3 to 0 eV": 0.27, "0 to 0.3 eV": 0.29, "0 to 1.5 eV": 0.26}, "shares_at_the_fermi_level_percent": {"Cu 3d": 29, "Au 5d": 5, "the rest": 66}, "states_at_the_fermi_level_per_eV_per_atom_of_its_element": {"Cu 3d": 0.1, "Au 5d": 0.092}}, "ground_state": {"method": "r²SCAN", "program": "our DFT code", "energy_above_hull_meV_per_atom": 8, "magnetic_order": "none"}, "notes_on_the_results": {"notes": ["Within 1.5 eV of the Fermi level the density of states, per eV and atom and averaged over about 0.1 eV, is highest (0.67) at the lower end of that range. Within 1.5 eV of the Fermi level it is lowest (0.24) at +1.40 eV.", "The rest of the states lies in shells that aren't named, such as most elements' outer s, or in no orbital, as between the atoms. At the Fermi level it is so large that the named shells are a poor description. Most metals' empty p shells aren't projected on, so their neighbours' counts and shares take in part of that weight."]}, "run_times": {"this_property": ["Our DFT code, r²SCAN single point with density of states (6 atoms, 10×10×10 k-mesh, 6,498-point k-mesh for the density of states): 29 s on 16 vCPUs (AMD EPYC)."]}}